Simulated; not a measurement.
{"formula": "CuMoO4", "space_group": "P-1", "property": "vacancy", "of": {"defect": "Mo vacancy", "charge": 0}, "method": {"name": "r²SCAN supercell, relaxed in a fixed cell", "program": "dft", "known_error": "In 25 pure metals the vacancy's energy was 0.3 eV from the measured one on average and up to 1.1 eV off, and five vacancies other than O's in compounds with a gap were 0.2 to 1.1 eV too low; no alloy or metallic compound was checked, and of magnetic compounds only two oxides, whose O vacancies were 0.3 and 0.9 eV too high."}, "notes": ["Those differ slightly, which adds to the error of any difference between the runs, and can by itself fail a check.", "Only the neutral defect was calculated, though in a crystal with a gap a charged one may cost less.", "The remaining notes are on the crystal's structure and ground state.", "A non-collinear magnetic order, of which none was calculated, may be lower.", "r²SCAN can choose the wrong magnetic order, or give one to a crystal that really has none."], "caution": "The crystal's structure or ground state is in some doubt; see the notes after the results.", "values": {"formation_energy_with_its_atom_put_in_its_element_eV": null, "element_as": null, "change_of_net_moment_muB": null}, "structure": {"cell": {"a": 4.743, "b": 4.859, "c": 5.881, "alpha": 88.54, "beta": 80.58, "gamma": 86.97}, "sites": [["Cu", "2i", 0.011, 0.2476, 0.3464], ["Mo", "2i", 0.464, 0.2565, 0.8247], ["O", "2i", 0.2337, 0.9028, 0.3796], ["O", "2i", 0.2482, 0.4317, 0.6466], ["O", "2i", 0.2807, 0.9543, 0.9084], ["O", "2i", 0.2885, 0.4261, 0.1225]], "relaxed_in": "r²SCAN", "starting_structure": "a measured one from the Crystallography Open Database"}, "ground_state": {"method": "r²SCAN", "program": "dft", "energy_above_hull_meV_per_atom": 0, "magnetic_order": "antiferromagnetic"}, "notes_on_the_results": {"notes": ["Its energy isn't settled. With the atom put back, the supercell doesn't return to the crystal's state, but stays 3.66 eV above it. In a supercell of 96 atoms that repeats every 10.3 Å, the calculation gave 11.84 eV for the vacancy, against bcc Mo (space group Im-3m). Relaxed again without the vacancy, the supercell stays 3.66 eV above the undistorted crystal, so the vacancy is set against the undistorted one, with only 0.05 eV taken off for that. A lone vacancy's energy in this crystal may be very different, so nothing here counts as a value. A learned potential (PET-OMat) gave DFT its first guess. Six further starting structures for DFT had a new bond or two between the vacancy's anions. Those gave no clearly lower form.", "The remaining notes are on the crystal's structure and ground state.", "Without a U, the gap in r²SCAN of a compound with moments on an open d shell can be several times too narrow."]}, "run_times": {"this_property": ["The learned potential PET-OMat, relaxations of a supercell with a vacancy (95 atoms, 1 defect position): 2.2 min on 16 vCPUs (Intel Xeon).", "r²SCAN relaxation in a fixed cell, 9 runs (95 atoms, 8 k-points, spin-polarised): from 2.5 min (6 steps) to 8.9 min (13 steps) on 16 vCPUs (AMD EPYC), summing to 48 min.", "r²SCAN single point, 6 runs (spin-polarised): from 7 s (24 atoms, 32 k-points) to 4.2 min (95 atoms, 18 k-points) on 16 vCPUs, summing to 10 min.", "r²SCAN single point, 2 runs (95 atoms, 8 k-points, spin-polarised): 21 to 26 min each on 32 vCPUs.", "r²SCAN single point, with its SCF unconverged (95 atoms, 8 k-points, spin-polarised): 14 min on 16 vCPUs (AMD EPYC).", "r²SCAN relaxation in a fixed cell, 2 runs (8 k-points, spin-polarised): 38 min (96 atoms, 16 steps) and 51 min (95 atoms, 13 steps) on 16 vCPUs (AMD EPYC).", "Together these used 69 vCPU-hours.", "Its runs, timed or not, include those on the perfect crystal, but not any shared ones behind its element's energy."]}}